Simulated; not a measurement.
{"formula": "Cu2HgSnS4", "space_group": "Pmn2_1", "property": "Seebeck coefficient against doping and temperature", "of": {"carriers": "electrons"}, "method": {"name": "Boltzmann equation at a constant relaxation time, on r²SCAN's bands with spin–orbit coupling", "program": "The DFT code and BoltzTraP2 26.3.1", "known_error": "In our tests on six undoped semimetals at 300 K, it had the wrong sign in four, and missed the measured coefficients by 9 to 177 μV/K. In later tests with the DFT code on ScAs and WSi₂, whose bands overlap by over 1 eV, it had the right signs, and missed their small coefficients by up to 7 μV/K. In our tests on 18 doped crystals with gaps under 1 eV in r²SCAN, it missed 76 measured coefficients by 24 μV/K in the median, and nine in ten by under 100."}, "notes": ["BoltzTraP2 interpolated the bands from 107 k-points that symmetry leaves distinct, and misses further points near the edges by about 2 meV.", "The undoped values hang on the gap, and the coefficient above all on the assumption that electrons and holes have the same relaxation time.", "Each mass is that of one parabolic band with as many electrons and the same conductivity or Seebeck coefficient. Those are of the electrons alone, and count the undoped crystal's own among them.", "The values without an axis are for grains of all orientations side by side.", "While one sign of carrier conducts, the coefficient depends on how the relaxation time changes with energy, and not on its length. The second set of values has scattering in proportion to the density of states, which in doped crystals missed measurements by more, nearly always falling short, and sometimes had the wrong sign.", "Doping only moves the Fermi level in the static crystal's bands, which is crude at 10²¹ per cm³. Phonon drag and polarons are left out, and whether the crystal can be so doped or so heated isn't calculated.", "The remaining notes are on the crystal's structure and ground state.", "r²SCAN puts Cu's and Ag's filled d levels too high, so such a compound's gap is typically 0.6 to 1.1 eV too narrow, and can close."], "caution": "Some of these results are doubtful; see the notes after them.", "structure": {"cell": {"a": 7.854, "b": 6.737, "c": 6.45}, "sites": [["Cu", "4b", 0.2501, 0.1647, 0], ["Hg", "2a", 0, 0.3379, 0.5069], ["Sn", "2a", 0, 0.6733, 1.0004], ["S", "2a", 0, 0.3216, 0.904], ["S", "2a", 0, 0.701, 0.3787], ["S", "4b", 0.2576, 0.1479, 0.3563]], "relaxed_in": "r²SCAN", "starting_structure": "a guess, made by putting other elements into a known structure and scaling its cell"}, "values": {"net_doping_per_cm3": [1e+18, 1e+19, 1e+20, 1e+21], "seebeck_coefficient_microvolt_per_K": {"300 K": [-90, -59, null, null], "600 K": [-81, -93, null, null], "900 K": [-74, -86, -77, null]}, "seebeck_coefficient_with_scattering_by_density_of_states_microvolt_per_K": {"300 K": [-23, -5, null, null], "600 K": [-27, -16, null, null], "900 K": [-28, -22, 3, null]}, "seebeck_coefficient_by_axis_microvolt_per_K": {"a": {"300 K": [-83, -58, null, null], "600 K": [-63, -88, null, null], "900 K": [-52, -71, -82, null]}, "b": {"300 K": [-82, -56, null, null], "600 K": [-82, -90, null, null], "900 K": [-82, -90, -76, null]}, "c": {"300 K": [-104, -62, null, null], "600 K": [-95, -101, null, null], "900 K": [-85, -95, -75, null]}}, "conductivity_over_relaxation_time_1e18_per_ohm_m_s": {"300 K": [0.6, 2.1, null, null], "600 K": [1.6, 2.3, null, null], "900 K": [3.1, 3.5, 9.5, null]}, "conductivity_over_relaxation_time_by_axis_1e18_per_ohm_m_s": {"a": {"300 K": [0.51, 1.7, null, null], "600 K": [1.4, 1.9, null, null], "900 K": [2.7, 3.0, 8.0, null]}, "b": {"300 K": [0.71, 2.3, null, null], "600 K": [1.7, 2.4, null, null], "900 K": [3.2, 3.6, 9.5, null]}, "c": {"300 K": [0.58, 2.3, null, null], "600 K": [1.7, 2.5, null, null], "900 K": [3.5, 3.9, 11, null]}}, "undoped_seebeck_coefficient_microvolt_per_K": {"300 K": -83, "600 K": -78, "900 K": -73}, "undoped_seebeck_coefficient_with_scattering_by_density_of_states_microvolt_per_K": {"300 K": -32, "600 K": -29, "900 K": -28}, "undoped_seebeck_coefficient_by_axis_microvolt_per_K": {"a": {"300 K": -72, "600 K": -58, "900 K": -49}, "b": {"300 K": -76, "600 K": -79, "900 K": -81}, "c": {"300 K": -100, "600 K": -92, "900 K": -84}}, "undoped_conductivity_over_relaxation_time_1e18_per_ohm_m_s": {"300 K": 0.49, "600 K": 1.6, "900 K": 3.1}, "undoped_conductivity_over_relaxation_time_by_axis_1e18_per_ohm_m_s": {"a": {"300 K": 0.42, "600 K": 1.3, "900 K": 2.7}, "b": {"300 K": 0.59, "600 K": 1.7, "900 K": 3.2}, "c": {"300 K": 0.47, "600 K": 1.7, "900 K": 3.4}}, "undoped_carriers_of_each_sign_per_cm3": {"300 K": 1.3e+18, "600 K": 6.8e+18, "900 K": 1.8e+19}, "fermi_level_above_the_conduction_band_bottom_eV": {"300 K": [0.09, 0.21, null, null], "600 K": [0.16, 0.21, null, null], "900 K": [0.22, 0.25, 0.48, null]}, "conductivity_mass_in_electron_masses": {"300 K": [0.083, 0.13, null, null], "600 K": [0.14, 0.15, null, null], "900 K": [0.19, 0.2, 0.3, null]}, "seebeck_mass_in_electron_masses": {"300 K": [0.057, 0.093, null, null], "600 K": [0.092, 0.1, null, null], "900 K": [0.13, 0.13, 0.2, null]}, "highest_power_factor_over_relaxation_time_1e10_W_per_m_K2_s": {"300 K": 0.73, "600 K": 2.6, "900 K": 5.7}, "doping_at_that_power_factor_per_cm3": {"300 K": 1e+19, "600 K": 6e+19, "900 K": 1e+20}, "seebeck_coefficient_at_that_power_factor_microvolt_per_K": {"300 K": -60, "600 K": -62, "900 K": -76}, "gap_of_these_bands_eV": 0.01}, "ground_state": {"method": "r²SCAN", "program": "dft", "energy_above_hull_meV_per_atom": 10, "magnetic_order": "none"}, "notes_on_the_results": {"notes": ["The undoped crystal's own electrons and holes change the coefficient by 10 μV/K or more up to 10¹⁸ per cm³ at 300 K, up to 10¹⁹ at 600 K and up to 10¹⁹ at 900 K, and the second set's often at heavier doping and lower temperature too. Those values hang on the gap, and on giving electrons and holes the same relaxation time. r²SCAN usually makes a gap too narrow. HSE06 gives these bands a gap of 0.74 eV.", "The bands have next to no gap or overlap, against a gap or overlap of under 0.05 eV without spin–orbit coupling. A narrow gap or an overlap can change much with the method, and these results with it.", "Within 0.3 eV of their bottom, the conduction bands have minima at Γ (one valley).", "If the real crystal has a gap, even HSE06 may leave it too narrow or closed, since the structure was relaxed without one, which can move the bonds that set it.", "A null Seebeck coefficient at one doping is where the Fermi level would lie over 0.5 eV beyond the gap, which wasn't calculated.", "The highest power factor is sought among the dopings of 10¹⁷ to 10²¹ per cm³ that give the coefficient the carriers' own sign, and leave the Fermi level within 0.5 eV of the gap. At 900 K it is still rising at one of those limits. At 300, 600 and 900 K its coefficient is under 100 μV/K in size, so the carriers' own conduction of heat would leave a poor thermoelectric."]}, "run_times": {"this_property": ["r²SCAN+SOC single point with band energies, 4 runs (16 atoms, 160 k-points): from 44 s (bands at 9 k-points) to 88 s (bands at 73 k-points) on 16 vCPUs (AMD EPYC), summing to 4.2 min.", "BoltzTraP2, band interpolation and Boltzmann transport (16 atoms, 20 bands, 107 irreducible k-points): 9 s on 4 vCPUs (Intel Xeon).", "BoltzTraP2, band interpolation and search for valleys (16 atoms, 20 bands, 107 irreducible k-points): 6 s on 4 vCPUs (Intel Xeon).", "Together these used 68 vCPU-minutes."]}}